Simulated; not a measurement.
{"formula": "PaIrSn", "space_group": "F-43m", "property": "Bader charges", "method": {"name": "r²SCAN, with Bader's analysis of the density", "program": "our DFT code", "known_error": "In our tests on over 100 crystals, our DFT code's and VASP's mean charges of an element differed by 0.01 e in the median, and by about 0.3 e at most, in perchlorates, where our DFT code's match a calculation with all the electrons."}, "notes": ["A Bader charge is not an oxidation state: in a salt it's usually smaller, and in an alloy it also counts how the atoms share the space.", "Our own script averages the atoms' charges, and gives any maximum of the density on a bond between two like atoms of a non-metal or metalloid to those atoms.", "The values leave out spin–orbit coupling.", "The remaining notes are on the crystal's structure and ground state.", "Few compounds of Pa have been made, so a missing competing phase is likelier than usual.", "The ground state's two gaps alone don't show whether spin–orbit coupling has inverted the bands.", "In an intermetallic compound, boride, carbide or silicide of a transition metal, the gap in r²SCAN can be too wide as well as too narrow.", "With spin–orbit coupling a gap in r²SCAN is usually too narrow, unless the bands are inverted, so it needn't be nearer the real one than the gap without."], "structure": {"cell": {"a": 6.594}, "sites": [["Pa", "4a", 0, 0, 0], ["Ir", "4c", 0.25, 0.25, 0.25], ["Sn", "4b", 0.5, 0.5, 0.5]], "relaxed_in": "r²SCAN", "starting_structure": "a calculated one from the Alexandria database"}, "values": {"mean_charges_e": {"Pa": 1.71, "Ir": -1.75, "Sn": 0.04}, "mean_basin_volumes_Å3": {"Pa": 21.9, "Ir": 26.0, "Sn": 23.7}}, "ground_state": {"method": "r²SCAN", "program": "our DFT code", "energy_above_hull_meV_per_atom": 0, "magnetic_order": "none"}, "run_times": {"this_property": ["Our DFT code, r²SCAN single point with Bader charges (3 atoms, 8×8×8 k-mesh): 9 s on 4 vCPUs (Intel Xeon)."]}}